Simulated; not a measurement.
{"formula": "TlPd3O4", "space_group": "Fm-3m", "property": "elastic stiffness", "method": {"name": "r²SCAN, from the stresses under strains of about 1% with the atoms relaxed, at 0 K", "program": "dft", "known_error": "In our tests of r²SCAN on semiconductors and insulators without moments, the bulk modulus was typically 6% from the measured one (167 crystals), and the shear modulus 4%, mostly too high (57)."}, "notes": ["The constants are the independent ones, in Voigt's notation.", "The first three moduli are a polycrystal's, as Hill's means of Reuss's and Voigt's bounds, and they give the sound speeds and the Debye temperature. The hydrostatic bulk modulus is a single crystal's, in the limit of zero pressure. The minimum conductivity is Cahill's estimate of what vibrations alone would carry in the same solid fully disordered, at high temperature, and isn't the crystal's.", "An elastically stable crystal can still have unstable vibrations.", "The values leave out spin–orbit coupling.", "The remaining notes are on the crystal's structure and ground state.", "In our tests on compounds of Rh, Ir, Pd, Pt or Au with oxygen or a halogen, the gap in r²SCAN was typically 30 to 50% narrower than HSE06's, which may itself be too wide.", "With spin–orbit coupling a gap in r²SCAN is usually too narrow, so it needn't be nearer the real one than the gap without."], "values": {"bulk_modulus_GPa": 161, "shear_modulus_GPa": 41.3, "young_modulus_GPa": 114, "poisson_ratio": 0.38, "elastically_stable": true, "elastic_constants_GPa": {"C11": 210, "C12": 137, "C44": 44.6}, "density_g_per_cm3": 8.77, "hydrostatic_bulk_modulus_GPa": 161, "bulk_modulus_bounds_GPa": [161, 161], "shear_modulus_bounds_GPa": [41.2, 41.5], "universal_anisotropy_index": 0.04, "bulk_over_shear_modulus": 3.9, "young_moduli_along_x_y_z_GPa": [103, 103, 103], "linear_compressibilities_along_x_y_z_per_TPa": [2.07, 2.07, 2.07], "longitudinal_sound_speed_km_per_s": 4.97, "transverse_sound_speed_km_per_s": 2.17, "mean_sound_speed_km_per_s": 2.45, "debye_temperature_K": 304, "minimum_lattice_thermal_conductivity_W_per_m_K": 0.9}, "measured": ["Measured: density 8.83 g/cm³ (cubic, calculated from lattice constant, X-ray density)."], "structure": {"cell": {"a": 9.621}, "sites": [["Tl", "4a", 0, 0, 0], ["Tl", "4b", 0.5, 0.5, 0.5], ["Pd", "24d", 0, 0.25, 0.25], ["O", "32f", 0.1418, 0.1418, 0.1418]], "relaxed_in": "r²SCAN", "starting_structure": "a calculated one from the Materials Project"}, "ground_state": {"method": "r²SCAN", "program": "dft", "energy_above_hull_meV_per_atom": 0, "magnetic_order": "none"}, "run_times": {"this_property": ["r²SCAN relaxation in a fixed cell for the elastic constants, 2 runs (16 atoms, 5×5×5 k-mesh, 3 steps): 10 to 18 s each on 16 vCPUs (AMD EPYC)."]}}